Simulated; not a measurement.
{"formula": "K2NpO2Br4", "space_group": "C2/m", "property": "Bader charges", "method": {"name": "r²SCAN+U (U = 1 eV on Np), with Bader's analysis of the density", "program": "our DFT code", "known_error": "In our tests on over 100 crystals, our DFT code's and VASP's mean charges of an element differed by 0.01 e in the median, and by about 0.3 e at most, in perchlorates, where our DFT code's match a calculation with all the electrons."}, "notes": ["A Bader charge is not an oxidation state: in a salt it's usually smaller, and in an alloy it also counts how the atoms share the space.", "Our own script averages the atoms' charges, and gives any maximum of the density on a bond between two like atoms of a non-metal or metalloid to those atoms.", "The values leave out spin–orbit coupling.", "The remaining notes are on the crystal's structure and ground state.", "The ground state's moments on neptunium are the spins alone, without the orbital moments that spin–orbit coupling brings. The real moments on neptunium, and their order, may be quite different, or they may vanish.", "With spin–orbit coupling a gap in r²SCAN+U is usually too narrow, so it needn't be nearer the real one than the gap without.", "r²SCAN+U can choose the wrong magnetic order, or give one to a crystal that really has none."], "caution": "The crystal's structure or ground state is in some doubt; see the notes after the results.", "structure": {"cell": {"a": 11.839, "b": 7.842, "c": 5.703, "beta": 89.37}, "sites": [["K", "4i", 0.3498, 0, 0.7451], ["Np", "2a", 0, 0, 0], ["O", "4i", 0.107, 0, 0.2074], ["Br", "8j", 0.1182, 0.2605, 0.7561]], "relaxed_in": "r²SCAN+U (U = 1 eV on Np)", "starting_structure": "a calculated one, made by putting other elements into a structure from the Materials Project or the Crystallography Open Database and relaxing it with the learned potential PET-OMat"}, "values": {"mean_charges_e": {"K": 0.88, "Np": 2.63, "O": -0.86, "Br": -0.67}, "mean_basin_volumes_Å3": {"K": 23.1, "Np": 16.7, "O": 19.4, "Br": 40.7}}, "ground_state": {"method": "r²SCAN+U", "program": "our DFT code", "energy_above_hull_meV_per_atom": 54, "magnetic_order": "antiferromagnetic", "kind_of_order_is_decided_in_this_method": false}, "notes_on_the_results": {"notes": ["The remaining notes are on the crystal's structure and ground state.", "The magnetic order is undecided, since the lowest states are too close to rank with confidence.", "The gap depends on the order: in r²SCAN+U and on the same k-points, another state, with a net moment of 1.0 μB per formula unit, has a gap that is 0.09 eV narrower."]}, "run_times": {"this_property": ["Our DFT code, r²SCAN+U single point with Bader charges (18 atoms, 120 k-points, spin-polarised): 85 s on 16 vCPUs (Intel Xeon)."]}}